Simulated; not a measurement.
{"formula": "LaCu1.5Pd0.5Si2", "space_group": "I4/mmm", "property": "random alloy", "of": {"alloy": "La(Cu1-xPdx)2Si2", "x": 0.25}, "method": {"name": "r²SCAN on a special quasirandom cell of 60 atoms, at 0 K and without the entropy of mixing", "program": "The DFT code, and icet 4.0 for the arrangement", "known_error": "We have no test on such alloys, and in our tests on eight alloys of two metals, the mixing energy missed the measured or fitted one by 17 meV per atom on average, and by 48 in Cu–Au."}, "notes": ["Neither end member was found to have moments, and the cell was calculated without spin.", "The distances are means over each shared site's 4 nearest atoms.", "The formation energy is relative to double hcp La, fcc Cu, fcc Pd (ferromagnetic in r²SCAN, unlike the real metal; the moments lower that metal by about 10 meV per Pd atom) and diamond Si."], "structure": {"cell": {"a": 4.187, "c": 9.916}, "sites": [["La", "2a", 0, 0, 0], [{"Cu": 0.75, "Pd": 0.25}, "4d", 0, 0.5, 0.25], ["Si", "4e", 0, 0, 0.3771]], "relaxed_in": "r²SCAN", "starting_structure": "one between the relaxed LaCu2Si2 and LaPd2Si2, both begun in the structure of LaCu2Si2, which is a calculated one from the Materials Project"}, "values": {"mixing_energy_meV_per_atom": -0.5, "interaction_parameter_eV_per_shared_site": -0.006, "formation_energy_eV_per_atom": -0.701, "density_g_per_cm3": 6.57, "volume_Å3_per_atom": 17.38, "volume_above_vegards_law_percent": 0.2, "mean_nearest_neighbour_distances_Å": {"Cu–Si": 2.44, "Pd–Si": 2.47}}, "ground_state": {"method": "r²SCAN", "program": "dft", "energy_above_hull_meV_per_atom": 0}, "notes_on_the_results": {"notes": ["The mixing energy takes the end members on the cell's own k-points, and would be −0.4 meV per atom with them on their usual meshes. In our tests on small cells of metals, the k-points left errors of up to 4 meV per atom in the mixing energy.", "The structure is the supercell's average, in LaCu2Si2's symmetry, and the atoms lie up to 0.06 Å from its sites. A learned potential took the relaxation's first steps, and DFT finished it."]}, "run_times": {"this_property": ["The learned potential PET-MAD, first guess at the structure, which DFT may not use, 2 runs (5 atoms): 11 to 13 s each on 4 vCPUs (AMD EPYC).", "r²SCAN single point, 5 runs (5 atoms): from 4 s (400 k-points, light settings) to 6 s (1,125 k-points) on 4 vCPUs (AMD EPYC), summing to 25 s.", "r²SCAN relaxation (5 atoms, 512 k-points, 5 steps): 9 s on 4 vCPUs (AMD EPYC).", "r²SCAN single point with band energies (5 atoms, 512 k-points, bands at 284 k-points): 11 s on 4 vCPUs (AMD EPYC).", "r²SCAN single point, 5 runs (5 atoms): from 8 s (400 k-points, spin-polarised, light settings) to 19 s (972 k-points) on 4 vCPUs (Intel Xeon), summing to 62 s.", "r²SCAN single point, 3 runs: from 29 s (5 atoms, 1,440 k-points) to 5.3 min (60 atoms, 120 k-points) on 16 vCPUs (Intel Xeon), summing to 6.5 min.", "r²SCAN relaxation, 2 runs (5 atoms): 17 s (972 k-points, 4 steps) and 18 s (400 k-points, 6 steps) on 4 vCPUs (Intel Xeon).", "r²SCAN relaxation (60 atoms, 48 k-points, 4 steps): 3.8 min on 16 vCPUs (Intel Xeon).", "r²SCAN single point with band energies (5 atoms, 512 k-points, bands at 210 k-points): 26 s on 4 vCPUs (Intel Xeon).", "The learned potential PET-MAD, relaxations of the shaken end members, with the choice of their supercell (60 atoms): 23 s on 4 vCPUs (Intel Xeon).", "icet and the learned potential PET-MAD, search for a special quasirandom structure, and its relaxation to start DFT from (60 atoms): 23 s on 4 vCPUs (Intel Xeon).", "Together these used 3.0 vCPU-hours.", "Its runs, timed or not, include those on its pure end members."]}}